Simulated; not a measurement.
{"formula": "CoRh7", "space_group": "Fm-3m", "property": "relaxed structure and formation energy", "method": {"name": "r²SCAN", "program": "dft", "known_error": "On magnetic metals in our tests, it missed measured formation enthalpies by 0.08 eV per atom and volumes by 2% on average. Its competing phases and elements may have used any of our builds. Put on one zero, their energies agreed within 0.13 meV per atom in nine of ten, but about one magnetic run in fifty ended in another state."}, "notes": ["A learned potential took the relaxation's first steps, and DFT finished it. No distortion of lower symmetry was looked for, except any that an order of spins or orbitals brings, so the crystal may be unstable against one.", "The hull is built from a list of measured and predicted phases of these elements, in the same method. Most of those were relaxed by a learned potential and then loosely by DFT, which in a few left the potential's cell as it was.", "In our tests the cohesive energies of 22 transition metals missed by 0.4 eV per atom on average, and a compound carries its elements' errors in proportion.", "The states at the Fermi level are averaged over about 0.1 eV.", "A label such as Rh1 counts that element's sites, in the structure's order.", "The formation energy is relative to ferromagnetic fcc Co (lower in r²SCAN than its usual form) and fcc Rh.", "Our list of phases has no other structure of this formula, so none was compared.", "r²SCAN puts the magnetic metals Cr, Fe and Co too low in energy beside many of their compounds, so one that has been made can seem unstable, most of all where that element is among its competing phases. In our tests, the formation energies of CoSb, Co₂P, Zr₂Co, HfCo₂, FeGe, FeSi and Cr₃Si lay about 0.1 to 0.2 eV per atom above measured ones, but those of Pt's alloys with Cr or Fe (CrPt₃, FePt, FePt₃ and Fe₃Pt) lay about as far below.", "r²SCAN can give a metal moments that are too large, or that the real one lacks, and can choose the wrong order."], "caution": "Some of these results are doubtful; see the notes after them.", "structure": {"cell": {"a": 7.561}, "sites": [["Co", "4a", 0, 0, 0], ["Rh", "4b", 0.5, 0.5, 0.5], ["Rh", "24d", 0, 0.25, 0.25]], "relaxed_in": "r²SCAN", "before_relaxation": {"source": "a calculated one from the Alexandria database", "space_group": "Fm-3m", "cell": {"a": 7.61}, "sites": [["Co", "4a", 0, 0, 0], ["Rh", "4b", 0.5, 0.5, 0.5], ["Rh", "24d", 0, 0.25, 0.25]]}}, "values": {"formation_energy_eV_per_atom": 0.014, "energy_above_hull_meV_per_atom": 21, "cohesive_energy_eV_per_atom": 5.34, "band_gap_eV": 0.0, "states_at_fermi_level_per_eV_per_atom": 1.07, "unenhanced_sommerfeld_coefficient_mJ_per_K2_per_mol_of_atoms": 2.52, "density_g_per_cm3": 11.97, "volume_Å3_per_atom": 13.51, "magnetic_order": "ferromagnetic", "kind_of_order_is_decided_in_this_method": false, "net_moment_μB_per_formula_unit": 4.05, "dimensions_of_bonding": 3, "is_polar": false, "nearest_neighbours_Å": {"Co–Rh": 2.67, "Rh–Rh": 2.67}, "neighbours": {"Co": "12 Rh at 2.67 Å [cuboctahedron]", "Rh1": "12 Rh at 2.67 Å [cuboctahedron]", "Rh2": "2 Co at 2.67 Å and 10 Rh at 2.67 Å [cuboctahedron]"}, "lowest_mixture_of_other_formulas": [{"formula": "Rh", "share_of_atoms": 0.768}, {"formula": "Co7Rh6", "space_group": "R-3m", "share_of_atoms": 0.232, "formation_energy_eV_per_atom": -0.029, "structure_is_from": "our own calculations"}], "energy_above_that_mixture_meV_per_atom": 21}, "notes_on_the_results": {"notes": ["The magnetic order is undecided, since the lowest states are too close to rank with confidence."]}, "run_times": {"relaxation_and_ground_state": ["The learned potential PET-OMat, first guess at the structure, which DFT may not use (8 atoms): 7 s on 4 vCPUs (Intel Xeon).", "r²SCAN single point, 11 runs: from 3 s (8 atoms, 7×7×7 k-mesh, light settings) to 58 s (16 atoms, 512 k-points, spin-polarised) on 4 vCPUs, summing to 3.1 min.", "r²SCAN relaxation, 2 runs (spin-polarised): 9 s (8 atoms, 7×7×7 k-mesh, 4 steps) and 97 s (16 atoms, 512 k-points, 5 steps) on 4 vCPUs.", "r²SCAN single point with band energies (8 atoms, 1,024 k-points, bands at 72 k-points, spin-polarised): 30 s on 4 vCPUs (Intel Xeon 6975P-C).", "Together these used 22 vCPU-minutes."]}}